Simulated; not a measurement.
{"formula": "NaMnBr4", "space_group": "C2/c", "property": "refractive index and optical absorption", "method": {"name": "r²SCAN+U+rVV10 by independent particles, moved to HSE06's gap, without excitons, local fields, phonons or spin–orbit coupling", "program": "dft", "known_error": "We have no test on magnets, and in our tests on 54 other crystals with direct gaps over 1.2 eV, it missed the refractive index measured below the gap by 3% on average."}, "notes": ["In a magnet one shift for all transitions is crude, and those within an ion's own shell, which colour many such crystals, are missing. Local fields would lower the index and the absorption most for light polarised perpendicular to its layers. In our tests on four layered semiconductors, that index less the one within the layers was 0.2 to 0.6 too high, so a large birefringence may be half the real one, and a small one many times too small or of the wrong sign.", "The onsets share the error of HSE06's gap. We have no test on such magnets, and in our tests on 44 magnetic insulators of 3d metals HSE06 missed the measured gap by 0.7 eV on average.", "The remaining notes are on the crystal's structure and ground state.", "In our tests on five chlorides and bromides, the gap in r²SCAN with a U was up to 1.5 eV too narrow.", "r²SCAN+U+rVV10 can choose the wrong magnetic order, or give one to a crystal that really has none."], "values": {"refractive_index_at_long_wavelengths": 2.17, "electronic_permittivity": 4.73, "refractive_index_at_589_nm": 2.31, "refractive_index_at_589_nm_by_polarisation": {"at 19° from b": 1.88, "at 54° from c": 2.25, "at 21° from a": 2.76}, "birefringence_at_long_wavelengths": 0.215, "birefringence_at_589_nm": 0.876, "abbe_number": null, "onset_of_direct_absorption_at_1_per_μm_eV": 1.63, "onset_above_band_gap_eV": 0.08, "onset_of_direct_absorption_at_10_per_μm_eV": 1.84, "direct_absorption_at_589_nm_per_μm": 21, "efficiency_of_an_ideal_solar_cell_0.5_μm_thick_by_direct_absorption_percent": 29.2}, "structure": {"cell": {"a": 16.243, "b": 3.942, "c": 12.462, "beta": 123.3}, "sites": [["Na", "4e", 0, 0.2481, 0.25], ["Mn", "4c", 0.25, 0.25, 0], ["Br", "8f", 0.0817, 0.2507, 0.9556], ["Br", "8f", 0.202, 0.1775, 0.3291]], "relaxed_in": "r²SCAN+U+rVV10 (U = 1.7 eV on Mn)", "starting_structure": "a calculated one from the Alexandria database"}, "ground_state": {"method": "r²SCAN+U+rVV10", "program": "dft", "energy_above_hull_meV_per_atom": 60, "magnetic_order": "antiferromagnetic"}, "notes_on_the_results": {"notes": ["Every transition is moved up by 0.72 eV, which makes the least direct gap 1.55 eV, as in HSE06. That is also its band gap.", "The transition across r²SCAN+U+rVV10's least direct gap is weak: its Kane energy 2|p|²/m is 0.03 eV, as a mean over polarisations. The first transition at that point whose mean Kane energy is 1 eV or more lies 1.95 eV higher.", "The polarisations' onsets lie close together: their spread, from where one reaches 1 per μm to where all do, is 0.07 eV.", "Up to 9 eV, the mean ε₂, smoothed by 0.1 eV, has peaks of 4.2 at 2.1 eV, 2.2 at 3.5 eV and 2.4 at 5.0 eV.", "Light of 589 nm lies above the direct gap, so the index there is the real part of a complex one, which we haven't tested and which can change fast with the wavelength. The mean index doesn't rise from 656 nm to 486, where it is 2.67 and 1.88, so it has no Abbe number.", "Sunlight (AM1.5G) offers 27.2 mA/cm² above the band gap of 1.55 eV, of which a film 500 nm thick on a mirror, with no reflection at its front, absorbs 25.3. With only the radiative loss of a perfect absorber with that gap, a film's efficiency would be 29.2%."]}, "run_times": {"this_property": ["HSE06 single point with band energies (24 atoms, 12 k-points, bands at 8 k-points, spin-polarised): 45 s on 32 vCPUs (Intel Xeon).", "r²SCAN+U+rVV10 single point with independent-particle optics (24 atoms, 72 k-points, 243 bands, k·p interpolation between the k-points, spin-polarised): 3.4 min on 16 vCPUs (Intel Xeon).", "r²SCAN+U+rVV10 single point with independent-particle optics (24 atoms, 72 k-points, 1 k-point for the optics, 57 empty bands, spin-polarised): 1.9 min on 16 vCPUs (Intel Xeon).", "Together these used 1.8 vCPU-hours."]}}